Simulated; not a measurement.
{"formula": "ZrFePH", "space_group": "P4/nmm", "property": "band gap", "method": {"name": "HSE06, without phonons or spin–orbit coupling", "program": "dft", "known_error": "In our tests HSE06 closed several narrow gaps, of up to 0.3 eV, and an optical one of 0.75 eV. A zero can also be false where the real crystal has a lower symmetry."}, "notes": ["The remaining notes are on the crystal's structure and ground state.", "r²SCAN puts the magnetic metals Cr, Fe and Co too low in energy beside many of their compounds, so this crystal's energy above the hull may be too high."], "structure": {"origin_choice": 2, "cell": {"a": 3.664, "c": 6.689}, "sites": [["Zr", "2c", 0.25, 0.25, 0.3344], ["Fe", "2a", 0.75, 0.25, 0], ["P", "2c", 0.25, 0.25, 0.8239], ["H", "2b", 0.75, 0.25, 0.5]], "relaxed_in": "r²SCAN", "starting_structure": "a calculated one from the Alexandria database"}, "values": {"band_gap_eV": 0.0}, "ground_state": {"method": "r²SCAN", "program": "dft", "energy_above_hull_meV_per_atom": 90, "band_gap_eV": 0.0, "magnetic_order": "none"}, "run_times": {"this_property": ["HSE06 single point with band energies (8 atoms, 216 k-points, bands at 10 k-points): 18 s on 16 vCPUs (Intel Xeon).", "HSE06 single point (8 atoms, 216 k-points): 19 s on 16 vCPUs (Intel Xeon).", "Together these used 9.9 vCPU-minutes."]}}